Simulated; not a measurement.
{"material": "GaN with Zn on 16.7% of the cation sites and Ti on 16.7% of the cation sites, as a (0001) film at 0% biaxial strain", "wanted": "its permittivity, stiffness and piezoelectric constants", "series": ["GaN with 8 X on cation sites and 8 Ti on cation sites, in a cell of 48 formula units, as a film at 0% strain: the element X changes", "GaN with n Zn on cation sites and n Ti on cation sites, in a cell of 48 formula units, as a film at 0% strain: the number n changes", "GaN with 8 Zn on cation sites and 8 X on cation sites, in a cell of 48 formula units, as a film at 0% strain: the element X changes", "GaN with 8 Zn on cation sites and 8 Ti on cation sites, in a cell of 48 formula units, as a film: the strain changes"], "method": "Plane-wave PAW DFT in our DFT code, at 0 K, in a neutral periodic cell of 48 formula units, Ga32Zn8Ti8N48, with a smooth cutoff centred at 570 eV (510 in HSE06). Structures were searched with the learned potential PET-MAD, and relaxed on the forces of r²SCAN+rVV10. The cations are in one fixed quasi-random arrangement. The film is a bulk cell with no surfaces, whose plane is held at this strain from the same composition's stress-free wurtzite phase (positive is tensile). Its height is free. Values in r²SCAN, PBEsol and LDA are each relaxed again in that functional, on its own lattice. Gaps are between the last filled and the first empty level on four k-points that include Γ, after a search for lower electronic states, and HSE06's are on the r²SCAN+rVV10 structures. Optical permittivities and Born charges are by perturbation theory, on k-points that our DFT code refines. The ions' harmonic response, the stiffness and the Berry phases are by finite differences on a shifted 2×2×2 k-mesh.", "definitions": "Permittivities are relative and at fixed strain, stiffnesses are at fixed field, and piezoelectric constants are the proper ones. All are those of one domain, with no part from moving walls, hopping defects or a change of phase. Axis 3 is c, from a cation to the anion that it bonds along c, and the tensors are averaged about it. d33f = e33/C33 and e31f = e31 − e33·C13/C33 are a clamped film's, kt² = e33²/(e33² + ε₀·ε33·C33), and the sound speed is the longitudinal one at open circuit. Stiffnesses are the slopes of the stress in the strained state, and C13 is that of σ3. The effective polar frequency is that at which one vibration with all the Born charges' strength would give the ions' part of the permittivity. The shifts are means along axis 3, for a field or a strain along it, and linearity is tested only there. Coordinations are Hoppe's effective ones.", "known_errors": ["Mean errors of r²SCAN+rVV10 against measurements at room temperature, with marks that were set beforehand: undoped wurtzites' stiffness, 5% on 15 values (mark 10%); undoped wurtzites' piezoelectric constants, 17% on 6 values (mark 20%); undoped wurtzites' static permittivity, 8% on 5 values (mark 15%); d33 in wurtzite alloys other than AlScN, 57% on 4 values (mark 30%), which misses; their gain in d33, 37% on 6 changes with doping (mark 50%); wurtzites' optical permittivity, 12% on 11 values (mark 10%) and 37% on 5 changes with doping (mark 50%), which misses.", "For GaN alone, the sizes were off by these amounts: static permittivity +0 to +1% (2 values); stiffness −2 to +5% (5 values); optical permittivity +1% (1 value).", "Most alloys' measured values are films' or resonators', and laboratories differ by up to about half, so that error may not all be the method's. Strained films, GaN's piezoelectric constants and hosts other than AlN, GaN and ZnO weren't checked against measurements.", "Against denser k-meshes, in three alloys, the semilocal permittivities, stiffnesses and e33 moved by 0.2% at most, and the shears' e by under 2%.", "In 8 polar cells VASP, along our DFT code's patterns of shifts, differed on average by 12.6% in the ions' part of ε33, 1.2% in e33 and 0.3% in C33.", "In 12 nitride alloys, the standard deviation between two or three quasi-random arrangements was 0 to 8% in e33, 1 to 12% in d33f and 0 to 5% in ε33."], "phases": {"wurtzite": {"static_permittivity_33": {"r²SCAN+rVV10": 13.14, "r²SCAN": 13.27, "PBEsol": 14.15, "LDA": 13.66}, "static_permittivity_11": {"r²SCAN+rVV10": 11.36, "r²SCAN": 11.45, "PBEsol": 12.13, "LDA": 11.75}, "optical_permittivity_33": {"r²SCAN+rVV10": 6.41, "r²SCAN": 6.39, "PBEsol": 7.07, "LDA": 6.97}, "optical_permittivity_11": {"r²SCAN+rVV10": 6.17, "r²SCAN": 6.14, "PBEsol": 6.77, "LDA": 6.66}, "e33_C_per_m2": {"r²SCAN+rVV10": 0.97, "r²SCAN": 0.89, "PBEsol": 0.96, "LDA": 1.05}, "e31_C_per_m2": {"r²SCAN+rVV10": -0.42, "r²SCAN": -0.38, "PBEsol": -0.42, "LDA": -0.46}, "e15_C_per_m2": {"r²SCAN+rVV10": -0.23, "r²SCAN": -0.2, "PBEsol": -0.22, "LDA": -0.24}, "d33f_pm_per_V": {"r²SCAN+rVV10": 3.03, "r²SCAN": 2.8, "PBEsol": 3.16, "LDA": 3.23}, "e31f_C_per_m2": {"r²SCAN+rVV10": -0.76, "r²SCAN": -0.69, "PBEsol": -0.77, "LDA": -0.85}, "thickness_coupling_kt2_percent": {"r²SCAN+rVV10": 2.5, "r²SCAN": 2.1, "PBEsol": 2.4, "LDA": 2.7}, "C33_GPa": {"r²SCAN+rVV10": 320, "r²SCAN": 318, "PBEsol": 304, "LDA": 324}, "C11_GPa": {"r²SCAN+rVV10": 314, "r²SCAN": 312, "PBEsol": 298, "LDA": 317}, "C12_GPa": {"r²SCAN+rVV10": 139, "r²SCAN": 134, "PBEsol": 132, "LDA": 143}, "C13_GPa": {"r²SCAN+rVV10": 114, "r²SCAN": 110, "PBEsol": 110, "LDA": 120}, "C44_GPa": {"r²SCAN+rVV10": 79, "r²SCAN": 80, "PBEsol": 74, "LDA": 78}, "sound_speed_along_c_km_per_s": {"r²SCAN+rVV10": 7.59, "r²SCAN": 7.57, "PBEsol": 7.39, "LDA": 7.54}, "gap_eV": {"r²SCAN+rVV10": 1.57, "r²SCAN": 1.59, "PBEsol": 1.32, "LDA": 1.27, "HSE06": 2.47}, "lattice_constants_A": {"r²SCAN+rVV10": [3.209, 5.182], "r²SCAN": [3.217, 5.194], "PBEsol": [3.211, 5.187], "LDA": [3.181, 5.14]}, "what_explains_them_in_r²SCAN+rVV10": {"c_over_a": 1.615, "mean_u": 0.3787, "least_and_most_buckling_of_a_column_A": [0.56, 0.68], "volume_per_cation_site_A3": 23.11, "density_g_per_cm3": 5.702, "by_element": {"Ga": {"coordination": 3.9, "bond_A": 1.944, "bader_charge_e": 1.66, "born_charge_11_33_e": [2.75, 2.87], "shift_against_N_pm_per_MV_per_cm": 0.29, "shift_against_N_pm_per_percent_of_strain": 0.89}, "Zn": {"coordination": 3.9, "bond_A": 2.022, "bader_charge_e": 1.12, "born_charge_11_33_e": [1.92, 2.08], "shift_against_N_pm_per_MV_per_cm": 0.32, "shift_against_N_pm_per_percent_of_strain": 1.02}, "Ti": {"coordination": 3.9, "bond_A": 1.925, "bader_charge_e": 2.04, "born_charge_11_33_e": [3.58, 3.92], "shift_against_N_pm_per_MV_per_cm": 0.28, "shift_against_N_pm_per_percent_of_strain": 1.41}, "N": {"coordination": 3.9, "bond_A": 1.952, "bader_charge_e": -1.64, "born_charge_11_33_e": [-2.75, -2.91]}}, "mean_stress_in_the_plane_GPa": 0.0, "effective_polar_frequency_11_33_per_cm": [533, 494], "ions'_part_of_the_permittivity_33": {"linear": 6.73, "between fields of ±1 MV/cm": 6.73}, "with_the_ions_clamped": {"e33_C_per_m2": -1.03, "C33_GPa": 417}, "ions'_part_of_e33_C_per_m2": {"linear": 2.0, "between strains of ±0.5%": 2.0}}}}, "changes": {"from": "GaN with Zn on 16.7% of the cation sites and Ti on 16.7% of the cation sites, stress-free", "the wurtzite phase's static permittivity along c": {"r²SCAN+rVV10": 0.0, "r²SCAN": 0.0, "PBEsol": 0.0, "LDA": 0.0, "methods_agree_on_the_sign": "too close to tell"}, "the wurtzite phase's e33, in C/m²": {"r²SCAN+rVV10": 0.0, "r²SCAN": 0.0, "PBEsol": 0.0, "LDA": 0.0, "methods_agree_on_the_sign": "too close to tell"}, "the wurtzite phase's d33 with its plane clamped, in pm/V": {"r²SCAN+rVV10": 0.0, "r²SCAN": 0.0, "PBEsol": -0.01, "LDA": 0.0, "methods_agree_on_the_sign": "too close to tell"}, "the wurtzite phase's thickness coupling kt², in %": {"r²SCAN+rVV10": 0.0, "r²SCAN": 0.0, "PBEsol": 0.0, "LDA": 0.0, "methods_agree_on_the_sign": "too close to tell"}, "the wurtzite phase's C33, in GPa": {"r²SCAN+rVV10": 0, "r²SCAN": 0, "PBEsol": 0, "LDA": 0, "methods_agree_on_the_sign": "too close to tell"}}, "r²SCAN+rVV10_structure_of_the_wurtzite_phase": {"cell_A": [[9.628, 0.0, 0.0], [0.0, 11.118, 0.0], [0.0, 0.0, 10.364]], "fractional_positions": {"Ga": "0.9961 0.9999 0.9990; 0.1674 0.2463 0.0024; 0.0041 0.1648 0.2514; 0.9979 0.0015 0.5037; 0.1688 0.2465 0.5047; 0.0013 0.1672 0.7503; 0.1667 0.4132 0.7468; 0.9967 0.6690 0.2532; 0.1666 0.9233 0.2512; 0.0008 0.4985 0.5055; 0.9955 0.6675 0.7457; 0.1680 0.9219 0.7488; 0.3305 0.1648 0.2517; 0.4994 0.4116 0.2520; 0.4992 0.2449 0.5054; 0.3334 0.5003 0.9990; 0.5032 0.7530 0.9912; 0.5007 0.9242 0.2529; 0.5061 0.7563 0.5034; 0.4986 0.9167 0.7512; 0.8335 0.2452 0.9972; 0.6652 0.1632 0.2519; 0.6657 0.9998 0.5020; 0.8337 0.2455 0.5026; 0.6645 0.1655 0.7474; 0.8305 0.4148 0.7469; 0.6634 0.4997 0.9947; 0.8315 0.9218 0.2526; 0.6678 0.4988 0.5040; 0.8327 0.7542 0.5030; 0.6661 0.6665 0.7503; 0.8327 0.9193 0.7534", "Zn": "0.1687 0.4121 0.2533; 0.3384 0.9989 0.9993; 0.3369 0.0025 0.5045; 0.3353 0.1636 0.7492; 0.5009 0.4138 0.7474; 0.3350 0.6690 0.7469; 0.6662 0.9974 0.9986; 0.8274 0.7557 0.9980", "Ti": "0.9999 0.4998 0.9963; 0.1645 0.7530 0.9956; 0.1664 0.7533 0.5003; 0.4986 0.2483 0.9958; 0.3349 0.6673 0.2425; 0.3329 0.4981 0.5011; 0.8362 0.4139 0.2483; 0.6693 0.6676 0.2475", "N": "0.9987 0.9999 0.1891; 0.1654 0.2459 0.1881; 0.0004 0.1666 0.4388; 0.1671 0.4189 0.4471; 0.9994 0.0021 0.6895; 0.1606 0.2516 0.6895; 0.0008 0.1676 0.9397; 0.1653 0.4177 0.9404; 0.9933 0.5042 0.1847; 0.1643 0.7498 0.1888; 0.0002 0.6655 0.4413; 0.1562 0.9106 0.4379; 0.9980 0.5001 0.6924; 0.1568 0.7536 0.6820; 0.0056 0.6607 0.9366; 0.1597 0.9116 0.9386; 0.3328 0.9986 0.1958; 0.5008 0.2493 0.1881; 0.3330 0.1734 0.4367; 0.5024 0.4169 0.4393; 0.3330 0.9926 0.6934; 0.5059 0.2471 0.6866; 0.3350 0.1736 0.9469; 0.4970 0.4169 0.9478; 0.3408 0.5048 0.1911; 0.5023 0.7494 0.1903; 0.3354 0.6679 0.4320; 0.5068 0.9140 0.4369; 0.3258 0.4984 0.6797; 0.5065 0.7499 0.6858; 0.3290 0.6680 0.9493; 0.5010 0.9109 0.9355; 0.6674 0.0011 0.1942; 0.8340 0.2509 0.1894; 0.6681 0.1673 0.4386; 0.8359 0.4157 0.4346; 0.6680 0.9997 0.6884; 0.8341 0.2500 0.6894; 0.6665 0.1744 0.9365; 0.8342 0.4167 0.9409; 0.6700 0.4979 0.1912; 0.8312 0.7509 0.1988; 0.6699 0.6648 0.4334; 0.8342 0.9176 0.4409; 0.6736 0.5034 0.6872; 0.8323 0.7514 0.6893; 0.6624 0.6612 0.9391; 0.8390 0.9197 0.9361"}}, "run_times": ["one phase's search with PET-MAD, and its r²SCAN+rVV10 relaxations in our DFT code, 2 runs (96 atoms): 137 to 184 s each on 8 vCPUs (AMD EPYC).", "one phase's r²SCAN+rVV10 relaxations in our DFT code as a clamped film, with starts and steps from PET-MAD (96 atoms): 123 s on 8 vCPUs (AMD EPYC).", "r²SCAN+rVV10 relaxations and responses to fields and strains, for 1 phase, in our DFT code (96 atoms): 4,825 s on 16 vCPUs (AMD EPYC).", "the phases relaxed again in r²SCAN, in our DFT code, with steps from PET-MAD (96 atoms): 100 s on 8 vCPUs (AMD EPYC).", "r²SCAN relaxations and responses to fields and strains, for 1 phase, in our DFT code (96 atoms): 3,623 s on 16 vCPUs (Intel Xeon).", "the phases relaxed again in PBEsol, in our DFT code, with steps from PET-MAD (96 atoms): 217 s on 8 vCPUs (Intel Xeon).", "PBEsol relaxations and responses to fields and strains, for 1 phase, in our DFT code (96 atoms): 1,616 s on 16 vCPUs (AMD EPYC).", "the phases relaxed again in LDA, in our DFT code, with steps from PET-MAD (96 atoms): 142 s on 8 vCPUs (Intel Xeon).", "LDA relaxations and responses to fields and strains, for 1 phase, in our DFT code (96 atoms): 2,222 s on 16 vCPUs (Intel Xeon).", "HSE06 single points in our DFT code, with a search for lower electronic states (96 atoms): 13 s on one H100."]}